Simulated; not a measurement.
{"formula": "Ta3Se2", "space_group": "Aem2", "property": "band gap under pressure", "method": {"name": "r²SCAN+rVV10, from cells of slightly less and more volume with the shape and atoms relaxed, at 0 K", "program": "dft", "known_error": "In our tests of r²SCAN on nine mostly stiff crystals without moments, the gap's dE/d ln V was on average 1.0 eV from the measured one and its dE/dP 7 meV per GPa, though a soft crystal's error per GPa can be many times that."}, "notes": ["The remaining notes are on the crystal's structure and ground state.", "The ground state's band edges weren't searched for again with spin–orbit coupling, so its gap with that may be too wide. The ground state's two gaps alone don't show whether spin–orbit coupling has inverted the bands."], "caution": "Some of these results are doubtful; see the notes after them.", "values": {"gap_slope_with_pressure_meV_per_GPa": -2.7, "gap_slope_with_log_volume_eV": 0.25, "least_direct_gap_slope_with_log_volume_eV": 0.25, "hydrostatic_bulk_modulus_GPa": 92.5}, "structure": {"cell": {"a": 7.687, "b": 18.006, "c": 5.716}, "sites": [["Ta", "4c", 0.004, 0.25, 0], ["Ta", "4c", 0.337, 0.25, 0.264], ["Ta", "8d", 0.1008, 0.1157, 0.2526], ["Ta", "8d", 0.2738, 0.172, 0.7477], ["Se", "8d", 0.1741, 0.0423, 0.876], ["Se", "8d", 0.4182, 0.1159, 0.3782]], "relaxed_in": "r²SCAN+rVV10", "starting_structure": "a guess, made by putting other elements into another crystal's structure, and relaxing or resizing it with learned potentials"}, "ground_state": {"method": "r²SCAN+rVV10", "program": "dft", "energy_above_hull_meV_per_atom": 0, "band_gap_eV": 0.12, "band_gap_with_spin_orbit_eV": 0.13, "magnetic_order": "none"}, "notes_on_the_results": {"notes": ["With 1% less and more volume (steps of 0.01 in ln V), and the shape and atoms relaxed, the pressure changes by +1.00 and −0.85 GPa, which is a bulk modulus of 92.5 GPa. Each 1% of volume changes a by 0.17%, b by 0.61% and c by 0.22%.", "The r²SCAN+rVV10 gap changes by −3 meV when squeezed and by +2 meV when stretched, so dE/d ln V is 0.25 eV and dE/dP is −2.7 meV per GPa.", "The gap stays direct, so the least direct gap has nearly the same slope.", "A slope of under 1 eV in the volume is within the method's error, so even its sign is unsure.", "Spin–orbit coupling may invert the bands, and these values, which leave it out, could then be far off.", "The remaining notes are on the crystal's structure and ground state.", "The crystal's relaxation moved far from the starting structure.", "The crystal's strongest bonds, judged by their lengths, formed layers before its relaxation, and now form a three-dimensional network.", "In r²SCAN+rVV10, a gap as narrow as this crystal's is often half the real one, or less."]}, "run_times": {"this_property": ["r²SCAN+rVV10 relaxation in a fixed cell, 8 runs (20 atoms, 120 k-points): from 35 s (3 steps) to 59 s (5 steps) on 16 vCPUs (AMD EPYC), summing to 5.9 min.", "r²SCAN+rVV10 single point with band energies, 3 runs (20 atoms, 72 k-points, bands at 83 k-points): 30 to 34 s each on 16 vCPUs (AMD EPYC), summing to 95 s.", "Together these used 2.0 vCPU-hours."]}}